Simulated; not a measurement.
{"material": "amorphous Zr₈₁Y₁₉ oxynitride with 36% N", "family": "amorphous high-κ oxides", "design": {"base": "Zr", "second": "Y", "second_percent": 19, "third": null, "third_percent": 0, "fourth": null, "fourth_percent": 0, "nitrogen": 36}, "nominal_atomic_percent": {"N": 22.23, "O": 39.52, "Y": 7.27, "Zr": 30.98}, "method": "One cell of this glass, which learned potentials quenched from the melt and DFT then relaxed. One cell's values scatter about the glass's. Springs kept the hot anions from pairing. So fast a quench leaves more disorder than a real glass has, and the composition may really crystallise or unmix. VASP then calculated the cells in r²SCAN+rVV10 at one k-point, without spin. A cell counts as relaxed if no force is over 0.15 eV/Å. A learned potential proposes how the ions follow a strain or a field, and directions in which it slides are pinned. That can leave one cell's modulus a fifth too high. The moduli are Voigt's averages, an upper bound. Neighbours are counted within 1.32 times the cation's usual distance to its three nearest anions, and their means are over the cations. The mean bond length averages each kind of bond's median. The formation energy is from the elements' crystals and molecules, whose runs had their own cutoff and k-meshes, with no correction. The electrons' responses are plain r²SCAN's. The spectrum is of independent electrons on a finer mesh, with the empty bands raised by HSE06's shift. Tauc's line is fitted where α is 30,000 to 200,000 per cm, and no gap is given where it ends well below the cells' lowest transitions. The index is at 633 nm, from ε∞ in a finite field, with that spectrum's dispersion.", "check_against_measurements": {"summary": "Against measurements on dense films and bulk glasses of oxides and oxynitrides, this method's mean error, and its root-mean-square error in a change, were: density 1% low and 5% (45 cases); Young's modulus 18% low and 21% (29 cases); index 1% high and 3% (34 cases); dielectric constant κ 3% low and 37% (76 cases); Tauc gap 13% low and 23% (31 cases, and 1 with no value). Over amorphous materials of all sorts, they were 1% high and 2% for 50 bond lengths, and 1% high and 13% for 53 coordination numbers. No formation energy or thermal conductivity was compared.", "properties": {"density": {"bar": "met", "least_change_taken_as_resolved": "12%"}, "Young's modulus": {"bar": "missed, with an error in a change of 21% (23% among films), against a bar of 11% and 64% for predicting no change", "least_change_taken_as_resolved": "26%"}, "refractive index": {"bar": "missed, with an error in a change of 4.1% among films, against a bar of 3.5% and 19% for predicting no change", "least_change_taken_as_resolved": "7%"}, "dielectric constant κ": {"bar": "missed, with an error in a change of 37% (45% among films), against a bar of 15% and 90% for predicting no change", "least_change_taken_as_resolved": "57%"}, "Tauc gap": {"bar": "missed, with an error in a change of 23%, against a bar of 9% and 39% for predicting no change", "least_change_taken_as_resolved": "26%"}, "mean bond length": {"bar": "missed, with an error in a change of 2.7% among films, against a bar of 2% and 22% for predicting no change", "least_change_taken_as_resolved": "4%"}, "mean coordination number": {"bar": "missed, with an error in a change of 13% (15% among films), against a bar of 10% and 69% for predicting no change", "least_change_taken_as_resolved": "17%"}}}, "known_limit": "In the comparison with measurements, five of nine films with much La or Zr had a calculated κ of 1.6 to 1.8 times the measured one, though two of LaLuO₃ had a third too little. So a rise in κ that comes from adding either may not be real.", "atoms_in_the_cell": {"N": 22, "O": 39, "Y": 8, "Zr": 30}, "density_g_per_cm3": 5.508, "youngs_modulus_gpa": 143.714, "mean_coordination": 6.0, "mean_bond_length_angstrom": 2.184, "formation_energy_ev_per_atom": -2.946, "static_dielectric_constant": 26.527, "refractive_index": 2.446, "tauc_gap_ev": 3.188, "bulk_modulus_gpa": 119.615, "shear_modulus_gpa": 55.285, "electronic_dielectric_constant": 5.611, "hse06_gap_between_levels_at_gamma_ev": 3.37, "failures": [], "structure_from_the_learned_potential": {"cubic_cell_side_angstrom": 10.974, "positions_angstrom": {"N": [[6.868, 6.876, 4.267], [10.647, 2.991, 6.949], [8.982, 10.109, 10.27], [8.377, 10.33, 7.561], [9.84, 0.483, 2.922], [7.663, 4.698, 9.835], [10.346, 5.978, 6.635], [4.164, 7.828, 4.154], [9.577, 3.624, 1.709], [2.461, 4.663, 4.296], [4.704, 5.635, 9.787], [4.644, 2.547, 0.997], [1.261, 9.586, 10.788], [6.883, 8.199, 9.637], [8.243, 2.158, 8.123], [5.33, 4.439, 4.182], [8.387, 6.499, 1.768], [8.47, 4.449, 4.391], [1.957, 3.554, 1.362], [5.853, 10.815, 8.539], [0.199, 5.934, 1.007], [9.576, 8.107, 4.561]], "O": [[10.477, 4.238, 9.777], [10.545, 10.659, 5.466], [3.224, 8.643, 8.376], [2.053, 3.022, 9.629], [6.611, 10.426, 0.298], [0.092, 2.888, 4.094], [1.386, 8.197, 2.689], [0.052, 8.507, 8.498], [6.958, 9.724, 5.035], [3.334, 5.877, 2.0], [2.077, 4.333, 7.049], [7.081, 1.988, 10.877], [5.968, 7.963, 1.424], [1.677, 6.365, 9.667], [7.838, 7.664, 7.112], [0.27, 5.906, 3.85], [3.496, 8.154, 0.375], [2.813, 10.398, 4.327], [3.454, 2.208, 3.794], [0.304, 0.632, 8.257], [5.098, 7.713, 6.85], [2.968, 0.575, 9.02], [5.379, 10.687, 3.057], [2.758, 1.804, 6.481], [8.459, 1.425, 5.217], [2.108, 7.195, 5.836], [1.507, 0.411, 1.835], [5.761, 4.878, 1.394], [7.017, 2.092, 2.869], [9.395, 7.154, 10.169], [3.987, 10.791, 0.748], [4.625, 5.059, 6.794], [5.063, 2.754, 8.851], [1.694, 9.766, 6.65], [5.22, 2.04, 5.938], [7.624, 4.921, 6.99], [10.102, 8.661, 1.235], [4.683, 10.452, 6.27], [7.905, 9.363, 2.567]], "Y": [[6.532, 6.264, 8.517], [2.768, 1.641, 0.276], [3.207, 6.277, 8.1], [7.084, 3.161, 5.731], [10.451, 10.779, 0.875], [4.939, 9.469, 10.128], [0.153, 8.234, 6.204], [0.957, 0.78, 4.003]], "Zr": [[6.54, 9.44, 7.012], [8.598, 6.312, 5.622], [5.887, 3.677, 10.459], [8.895, 10.159, 4.298], [7.589, 0.53, 9.459], [3.619, 3.631, 5.626], [3.945, 3.901, 2.503], [3.36, 8.913, 6.006], [9.577, 1.023, 6.944], [1.299, 4.629, 10.622], [8.919, 8.694, 8.748], [9.002, 2.363, 3.265], [0.466, 4.555, 5.728], [7.892, 8.536, 0.577], [6.128, 8.688, 3.347], [9.155, 5.156, 0.324], [4.683, 6.542, 0.634], [2.503, 9.55, 1.484], [0.339, 7.653, 10.622], [1.636, 9.969, 8.706], [4.404, 0.615, 4.515], [1.398, 2.341, 7.883], [9.069, 3.996, 8.257], [10.108, 7.288, 2.713], [2.382, 6.706, 3.691], [5.98, 1.043, 1.44], [4.538, 1.193, 7.814], [5.171, 6.302, 5.191], [7.163, 5.204, 3.012], [0.451, 4.239, 2.534]]}}, "structure_relaxed_by_dft": {"cubic_cell_side_angstrom": 10.971, "positions_angstrom": {"N": [[6.875, 6.867, 4.261], [10.643, 2.965, 6.938], [8.989, 10.11, 10.265], [8.372, 10.322, 7.557], [9.849, 0.496, 2.925], [7.669, 4.713, 9.825], [10.341, 5.957, 6.655], [4.174, 7.82, 4.163], [9.585, 3.639, 1.714], [2.382, 4.619, 4.272], [4.694, 5.628, 9.797], [4.628, 2.549, 0.95], [1.292, 9.612, 10.796], [6.907, 8.181, 9.625], [8.228, 2.169, 8.099], [5.282, 4.463, 4.179], [8.398, 6.5, 1.798], [8.441, 4.422, 4.398], [1.959, 3.527, 1.364], [5.845, 10.795, 8.54], [0.224, 5.927, 1.028], [9.57, 8.122, 4.579]], "O": [[10.473, 4.264, 9.777], [10.541, 10.661, 5.47], [3.228, 8.663, 8.361], [2.029, 3.025, 9.633], [6.619, 10.413, 0.277], [0.067, 2.885, 4.095], [1.394, 8.178, 2.694], [0.059, 8.496, 8.512], [6.935, 9.75, 5.016], [3.324, 5.863, 2.023], [2.072, 4.309, 7.047], [7.071, 1.993, 10.865], [5.978, 7.954, 1.41], [1.673, 6.375, 9.66], [7.86, 7.667, 7.105], [0.234, 5.909, 3.873], [3.488, 8.149, 0.419], [2.823, 10.39, 4.319], [3.481, 2.203, 3.77], [0.292, 0.635, 8.274], [5.1, 7.71, 6.877], [2.941, 0.617, 8.976], [5.359, 10.66, 3.02], [2.755, 1.794, 6.438], [8.452, 1.417, 5.213], [2.132, 7.184, 5.858], [1.519, 0.404, 1.858], [5.753, 4.863, 1.389], [6.999, 2.08, 2.85], [9.4, 7.181, 10.215], [4.005, 10.796, 0.728], [4.596, 5.063, 6.783], [5.069, 2.763, 8.806], [1.674, 9.763, 6.645], [5.22, 2.047, 5.918], [7.613, 4.937, 6.989], [10.117, 8.674, 1.236], [4.693, 10.458, 6.268], [7.921, 9.356, 2.562]], "Y": [[6.517, 6.255, 8.507], [2.742, 1.622, 0.255], [3.182, 6.277, 8.08], [7.099, 3.129, 5.778], [10.457, 10.787, 0.864], [4.952, 9.433, 10.131], [0.155, 8.224, 6.215], [0.964, 0.796, 4.021]], "Zr": [[6.552, 9.439, 6.996], [8.611, 6.307, 5.618], [5.861, 3.67, 10.44], [8.885, 10.186, 4.301], [7.584, 0.525, 9.445], [3.615, 3.634, 5.603], [3.935, 3.87, 2.48], [3.36, 8.92, 6.036], [9.591, 1.027, 6.945], [1.309, 4.644, 10.621], [8.912, 8.675, 8.748], [8.994, 2.381, 3.254], [0.463, 4.531, 5.727], [7.914, 8.517, 0.578], [6.133, 8.696, 3.33], [9.16, 5.169, 0.331], [4.675, 6.533, 0.658], [2.54, 9.569, 1.541], [0.369, 7.681, 10.635], [1.625, 9.981, 8.707], [4.419, 0.606, 4.501], [1.422, 2.329, 7.875], [9.07, 4.018, 8.262], [10.116, 7.316, 2.729], [2.39, 6.695, 3.704], [5.964, 1.027, 1.411], [4.541, 1.186, 7.79], [5.195, 6.32, 5.214], [7.134, 5.189, 3.023], [0.48, 4.25, 2.547]]}}, "run_times": ["melt and quench on the learned potential PET-MAD-S 1.6 (with VASP's single points, to correct its pressure), 6 runs (97 to 102 atoms): 5,136 to 12,923 s each on 4 vCPUs (AMD EPYC, Intel Xeon).", "r²SCAN+rVV10 relaxation in VASP, 6 runs (97 to 102 atoms): 313 to 705 s each on 16 vCPUs (AMD EPYC).", "r²SCAN response to a field in VASP, 4 runs (97 to 102 atoms): 1,271 to 3,689 s each on 16 vCPUs (AMD EPYC, Intel Xeon).", "r²SCAN+rVV10 force constants in VASP, 4 runs (97 to 102 atoms): 554 to 747 s each on 16 vCPUs (AMD EPYC).", "r²SCAN+rVV10 elastic constants in VASP, 5 runs (99 to 102 atoms): 642 to 1,251 s each on 16 vCPUs (AMD EPYC, Intel Xeon).", "HSE06 levels in VASP, 4 runs (97 to 102 atoms): 213 to 367 s each on 16 vCPUs (AMD EPYC, Intel Xeon).", "r²SCAN optical spectrum in VASP, 4 runs (97 to 102 atoms): 640 to 1,468 s each on 16 vCPUs (AMD EPYC, Intel Xeon).", "r²SCAN+rVV10 elastic constants in VASP, with no result: 1,060 s on 16 vCPUs (AMD EPYC)."]}